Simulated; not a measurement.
{"step": "CNC* → CN* + C*", "face": "Ni(111)", "about": "Part of a network of reactions for the thermal atomic layer deposition of Ni on itself. The slab was cut from the crystal at rev-vdW-DF2's lattice (a = 3.497 Å), and is 6.1 Å thick, with its lowest 50% of atoms held. It's a magnet in rev-vdW-DF2, with up to 0.7 μB on an atom, and the learned potentials that proposed its structures take no spin. In rev-vdW-DF2's tests of this slab with Cl, CO and an adatom, a finer k-mesh than the energies' moved an energy of adsorption by up to 0.01 eV (0.8%), a wider cell (where the site was the same) by 0.007 eV (0.4%), and more held layers by 0.01 eV (0.6%), where the percentages are of those energies' mean size. r²SCAN+rVV10 makes the clean slab a stronger magnet than rev-vdW-DF2 does (0.81 μB an atom against 0.65), and can stand apart on it: counted from CH₄ and H₂, it puts a C atom 0.48 eV higher, against at most 0.13 on the pure metals without spin.", "method": "Plane-wave PAW DFT in our DFT code. rev-vdW-DF2 made the structures and vibrations, from starts that learned potentials proposed, and r²SCAN+rVV10, optB88-vdW and RPBE are single points on those structures. optB88-vdW is close kin to rev-vdW-DF2, so their agreement shows little, and RPBE has no dispersion, so it binds large fragments too weakly. A star marks what is adsorbed. Each fragment is alone in its cell on a clean face, where a film that grows is crowded and rough. Energies are electronic, with no zero-point energy unless they say so. The slab is Ni64, with its lowest 32 atoms held, in a cell of 0.85 nm² by 22.5 Å, with a dipole correction. Its k-mesh is 2×2 shifted for structures and 3×3 shifted for energies, which are extrapolated from a Gaussian smearing of 0.2 eV. Each energy had a search for lower electronic states. rev-vdW-DF2's also tested for a magnet, and the other methods have spin only where it found one. Wavenumbers are with the slab held still, so by the reduced mass the stretch of a bond to one of its atoms is too low, by up to about half where that atom is much the lighter. Reactants and products are each at their lowest found, and apart, from runs that aren't among those timed here. Atoms count as bonded within 1.22 times the sum of their covalent radii plus 0.1 Å, and hollows of different stacking aren't told apart.", "search": "The learned potential PET-MAD began 18 scans and 40 guesses with the bonds half made, and refined the lowest, which it also tried at 24 other places. Another learned potential climbed from 32 copies of the lowest tops. DFT tried 3 of the lowest paths, and a lower one may exist. Moves between sites and conformers are taken to be faster than the step. One calculator jumped between all these structures, which is the likely cause of any warning on its trajectory's energy.", "known_errors": ["Against 15 barriers of small molecules on Ru, Rh, Ir and NiAl, derived from measurements (three are those of functionals that match molecular beams, one of them RPBE), the mean absolute error was 0.41 eV (46% of the mean size) in rev-vdW-DF2, 0.50 (55%) in r²SCAN+rVV10, 0.35 (39%) in optB88-vdW and 0.16 (18%) in RPBE. On average rev-vdW-DF2 put the 7 from the gas 0.56 eV (77%) too low, the 5 splittings on the surface 0.29 eV (31%) too low and the 3 recombinations 0.28 eV (22%) too high. In rev-vdW-DF2, 29 differences between them of over 0.2 eV (0.87 on average) were 58% off, and 86% had the right sign. So rev-vdW-DF2 missed our pass mark (0.2 eV and 25%, with differences under 50% off and 85% right in sign). RPBE met it. Trends between faces are barely tested. No measured case had a halogen, a precursor or a large ligand, or was on Mo or a silicide.", "No measured case had B, Si, P, a bare cluster or a C–C scission, and the error in an energy of formation grows with each atom.", "A random 162 steps were searched again on PET-MAD alone, about three times as hard and from another seed. In rev-vdW-DF2 its top was over 0.1 eV lower (about 14% of a typical barrier) in 24, and that much higher in 11. Only 10 of the lower ones were converged saddles that lead to the products, and those were at most 0.5 eV lower.", "As a test of the program alone, VASP made r²SCAN+rVV10 single points on the same structures for 1099 steps of smaller fragments without spin. Its barriers differed from our DFT code's by a mean 0.004 eV (0.6% of their mean size), and by at most 0.03."], "outcome": "The top is a saddle that was converged on DFT's forces, with a negative curvature along its mode. DFT relaxations from its two sides gave the structures before and after it. Those could stop at 0.05 eV/Å, so either may be a shelf and no true minimum.", "top_above_the_reactants_eV": {"rev-vdW-DF2": 0.62, "r²SCAN+rVV10": 0.59, "optB88-vdW": 0.58, "RPBE": 0.59, "range": "0.04 eV, 7% of their mean size (0.04 eV without RPBE)"}, "reaction_energy_eV": {"rev-vdW-DF2": -0.41, "r²SCAN+rVV10": -0.66, "optB88-vdW": -0.43, "RPBE": -0.32, "range": "0.34 eV, 75% of their mean size (0.25 eV without RPBE)", "signs": "agree"}, "rates": {"about": "By transition-state theory, at kT/h over the highest in free energy of the top and the two sides, with no tunnelling, diffusion or count of equivalent paths. Where two fragments meet, a constant is per site, and is to be multiplied by both coverages. The adsorbate's atoms vibrate harmonically on a rigid slab, with imaginary modes and those under 50 cm⁻¹ raised to that, which understates the entropy of what is loosely bound.", "°C": [200, 300, 400], "forward": {"rev-vdW-DF2_zero_point_change_to_the_top_eV": -0.04, "rev-vdW-DF2_prefactor_over_the_top_at_300_°C_per_s": "1.6e+13", "log10_rate_constant_per_s": {"rev-vdW-DF2": [6.9, 8.1, 8.9], "r²SCAN+rVV10": [7.3, 8.4, 9.2], "optB88-vdW": [7.3, 8.4, 9.2], "RPBE": [7.2, 8.3, 9.1], "range": [0.4, 0.3, 0.3], "range_without_RPBE": [0.4, 0.3, 0.3]}}, "backward": {"rev-vdW-DF2_zero_point_change_to_the_top_eV": -0.03, "rev-vdW-DF2_prefactor_over_the_top_at_300_°C_per_s": "1.1e+13", "log10_rate_constant_per_s": {"rev-vdW-DF2": [2.3, 4.2, 5.6], "r²SCAN+rVV10": [0.1, 2.4, 4.0], "optB88-vdW": [2.6, 4.4, 5.8], "RPBE": [3.6, 5.3, 6.5], "range": [3.5, 2.9, 2.5], "range_without_RPBE": [2.5, 2.0, 1.8]}}}, "in_rev-vdW-DF2": {"apart": {"CNC*": "C to 3 Ni (×2); N to 1 Ni", "C*": "C to 3 Ni", "CN*": "C to 3 Ni; N to 3 Ni"}, "along_the_path": {"before": {"eV_against_the_top_on_the_structures_mesh": -0.61, "parting_C1–N2_Å": 1.35, "bonded": "C to 3 Ni (×2); N to 1 Ni"}, "top": {"eV_against_the_top_on_the_structures_mesh": 0.0, "parting_C1–N2_Å": 1.92, "bonded": "C to 3 Ni (×2); N to 1 Ni"}, "after": {"eV_against_the_top_on_the_structures_mesh": -0.58, "parting_C1–N2_Å": 3.35, "bonded": "C to 3 Ni (×2)"}}, "at_the_top": {"bonds_to_the_slab_Å": {"C1–Ni(s)": [1.77, 1.79, 1.83], "N2–Ni(s)": [2.24], "C3–Ni(s)": [1.87, 1.98, 2.03]}, "own_bonds_Å": {"N2–C3": 1.24}, "bader_charge_e": -0.93, "bader_charges_e": {"C1": -0.34, "N2": -0.96, "C3": 0.38}, "work_function_eV": {"clean": 5.33, "with_it": 5.72}, "d_band_centre_of_the_bonded_atoms_when_clean_eV": -1.46, "moment_of_the_cell_μB": {"clean": 41.45, "with_it": 39.08}, "largest_move_of_a_slab_atom_Å": 0.15, "wavenumbers_cm-1": "322i 152 232 331 383 428 499 555 1591", "structure_Å": "C1 0.00 0.00 1.12; N2 0.60 -1.50 2.15; C3 1.18 -2.25 1.36; Ni(s) -0.16 -1.48 0.04; Ni(s) -1.34 0.69 0.15; Ni(s) 1.23 0.72 0.07; Ni(s) 1.21 -3.64 0.10; Ni(s) 2.47 -1.50 0.05"}}, "run_times": ["a search for a fragment's poses with the learned potential PET-MAD (67 atoms): 316 s on 16 vCPUs (Intel Xeon).", "a search for a step's saddles with the learned potential PET-MAD (67 atoms): 469 s on 16 vCPUs (Intel Xeon).", "rev-vdW-DF2 search for a saddle and its ends in our DFT code, with the learned potential PET-MAD choosing the steps, 2 runs (67 atoms): 480 to 910 s each on 16 vCPUs (AMD EPYC, Intel Xeon).", "rev-vdW-DF2 relaxation of a slab in our DFT code (64 atoms): 78 s on 16 vCPUs (AMD EPYC).", "rev-vdW-DF2 single point on a slab in our DFT code, with a search for lower electronic states, 3 runs (64 to 67 atoms): 145 to 168 s each on 16 vCPUs (AMD EPYC, Intel Xeon).", "r²SCAN+rVV10 single point on a slab in our DFT code, with a search for lower electronic states, 2 runs (64 to 67 atoms): 550 to 602 s each on 16 vCPUs (AMD EPYC, Intel Xeon).", "optB88-vdW single point on a slab in our DFT code, with a search for lower electronic states, 2 runs (64 to 67 atoms): 158 to 225 s each on 16 vCPUs (AMD EPYC).", "RPBE single point on a slab in our DFT code, with a search for lower electronic states, 2 runs (64 to 67 atoms): 316 to 380 s each on 16 vCPUs (Intel Xeon).", "searches for saddles and their ends with a learned potential, and not DFT (67 atoms): 19 s on one shared H100.", "rev-vdW-DF2 force constants of an adsorbate by finite differences in our DFT code (67 atoms): 847 s on 16 vCPUs (Intel Xeon)."]}